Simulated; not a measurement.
{"formula": "Ru0.5Mn0.5Si", "space_group": "P2_13", "property": "random alloy", "of": {"alloy": "Ru1-xMnxSi", "x": 0.5}, "method": {"name": "r²SCAN on a special quasirandom cell of 64 atoms, at 0 K and without the entropy of mixing", "program": "The DFT code, and icet 4.0 for the arrangement", "known_error": "We have no test on such alloys, and in our tests on six alloys of two metals, the mixing energy missed the measured or fitted one by 17 meV per atom on average, and by 48 in Cu–Au."}, "notes": ["The cell's spins were started in the ferromagnetic order that was found for MnSi. No other start was tried, so a lower state may exist, and a real alloy's spins may be disordered. The mixing energy is taken from each end member's own lowest state, which for RuSi has no moments.", "In our tests on metals, r²SCAN made strong magnets' moments 14% too large on average, and gave moments to many that have no magnetic order, which can also shift a mixing energy.", "Spin–orbit coupling is left out, though it is strong on Ru, and can change or remove the moments, and with them the order and any gap.", "The distances are means over each shared site's 13 nearest atoms.", "The formation energy is relative to hcp Ru, antiferromagnetic δ-Mn (lower in r²SCAN than its usual form) and diamond Si.", "Our list of phases has no other structure of this formula, so none was compared."], "structure": {"cell": {"a": 4.664}, "sites": [[{"Ru": 0.5, "Mn": 0.5}, "4a", 0.1115, 0.1115, 0.1115], ["Si", "4a", 0.4067, 0.4067, 0.4067]], "relaxed_in": "r²SCAN", "starting_structure": "one between the relaxed RuSi and MnSi, both begun in the structure of RuSi, which is a calculated one from the Materials Project"}, "values": {"mixing_energy_meV_per_atom": -2.1, "interaction_parameter_eV_per_shared_site": -0.017, "formation_energy_eV_per_atom": -0.498, "net_spin_moment_μB_per_atom": 0.69, "mean_sizes_of_spin_moments_in_atomic_spheres_μB": {"Ru": 0.17, "Mn": 2.72, "Si": 0.07}, "density_g_per_cm3": 6.94, "volume_Å3_per_atom": 12.68, "volume_above_vegards_law_percent": 2.2, "mean_nearest_neighbour_distances_Å": {"Ru–Ru": 2.91, "Ru–Mn": 2.87, "Ru–Si": 2.5, "Mn–Mn": 2.81, "Mn–Si": 2.51}}, "ground_state": {"method": "r²SCAN", "program": "dft", "energy_above_hull_meV_per_atom": 31}, "notes_on_the_results": {"notes": ["The cell has no gap in r²SCAN, so HSE06 wasn't run.", "Among measured and predicted phases the hull is of Ru2Si3 (Pbcn), Mn5Si3 (P6_3/mcm) and RuSi (P2_13), and lies 33 meV per atom below the end members in this structure, from which the mixing energy is taken.", "The mixing energy takes the end members on the cell's own k-points, and would be −2.1 meV per atom with them on their usual meshes. In our tests on small cells of metals, the k-points left errors of up to 4 meV per atom in the mixing energy.", "The structure is the supercell's average, in RuSi's symmetry, and the atoms lie up to 0.18 Å from its sites. A learned potential took the relaxation's first steps, and DFT finished it."]}, "run_times": {"this_property": ["r²SCAN single point, 9 runs (8 atoms): from 2 s (108 k-points, light settings) to 55 s (1,024 k-points, spin-polarised) on 4 vCPUs, summing to 2.3 min.", "r²SCAN single point, 14 runs: from 12 s (8 atoms, 432 k-points, spin-polarised, light settings) to 2.4 min (16 atoms, 216 k-points, spin-polarised, light settings) on 16 vCPUs, summing to 14 min.", "r²SCAN single point (64 atoms, 150 k-points, spin-polarised): 15 min on 32 vCPUs (AMD EPYC).", "r²SCAN relaxation (8 atoms, 250 k-points, 4 steps): 12 s on 4 vCPUs (AMD EPYC).", "r²SCAN relaxation, 4 runs (spin-polarised): from 28 s (8 atoms, 432 k-points, 5 steps) to 36 min (64 atoms, 4×4×4 k-mesh, 3 steps) on 16 vCPUs, summing to 41 min.", "r²SCAN single point with band energies, 2 runs (8 atoms, 250 k-points): 7 s (bands at 42 k-points) and 9 s (bands at 71 k-points) on 4 vCPUs (AMD EPYC).", "r²SCAN single point with band energies (8 atoms, 1,024 k-points, bands at 121 k-points, spin-polarised): 21 s on 16 vCPUs (Intel Xeon).", "The learned potential PET-OMat, first guess at the structure, which DFT may not use (8 atoms): 11 s on 4 vCPUs (AMD EPYC).", "The learned potential PET-OMat, relaxations of the shaken end members, with the choice of their supercell (64 atoms): 19 s on 4 vCPUs (AMD EPYC).", "icet and the learned potential PET-OMat, search for a special quasirandom structure, and its relaxation to start DFT from (64 atoms): 30 s on 4 vCPUs (AMD EPYC).", "r²SCAN relaxation, unconverged (64 atoms, 4×4×4 k-mesh, spin-polarised, 6 steps): 70 min on 16 vCPUs (AMD EPYC).", "Together these used 42 vCPU-hours.", "Its runs, timed or not, include those on its pure end members."]}}